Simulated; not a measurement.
{"formula": "MoO3", "space_group": "Pna2_1", "property": "spontaneous polarisation and its reversal", "method": {"name": "r²SCAN, by the Berry phase along a path from a relaxed non-polar structure, at 0 K", "program": "The DFT code, with our own scripts for that structure, the path, the branch and the barrier", "known_error": "In our tests on 22 ferroelectric phases, the polarisation at 0 K was typically 28% from the one measured at finite temperature and usually too high, by half or more in all five with barriers under 5 meV per atom. At worst it was 6.6 times the measured one in SrBi₂Ta₂O₉ and 3.5 times in Sn₂P₂S₆, or 1.9 and 2.3 times other published values, which we took up only after seeing those misses. No measurement tests the barrier or the field."}, "notes": ["The polarisation is the change from the reference, a non-polar structure halfway to the reversed crystal, on the one branch that the Berry phase follows over 6 points of a path from there to the crystal, which are interpolated and not relaxed. It is the charge that this route carries, and one that moves other atoms, or turns whole molecules, can give another size or the opposite sign.", "The reference was relaxed with its symmetry held, and is given with its own axes, origin and order of sites.", "The reference is the top of the path. Another route could be easier.", "The ideal field comes from the path's steepest slope of the energy against the polarisation, with the whole crystal turning over at once. Real crystals switch at far lower fields, by moving the walls between domains, if they don't break down first.", "Of three far references that were found, DFT was given only the one that a learned potential, PET-OMat, chose after relaxing each itself. No value here is the potential's.", "The remaining notes are on the crystal's structure and ground state.", "The gap in r²SCAN is typically 20 to 30% too narrow, by our tests."], "caution": "Some of these results are doubtful; see the notes after them.", "structure": {"cell": {"a": 5.587, "b": 5.423, "c": 7.163}, "sites": [["Mo", "4a", 0.0834, 0.006, 0], ["O", "4a", 0.0083, 0.9309, 0.2479], ["O", "4a", 0.1987, 0.2867, 0.4594], ["O", "4a", 0.2488, 0.271, 0.0362]], "relaxed_in": "r²SCAN", "starting_structure": "a calculated one from the Materials Project"}, "values": {"spontaneous_polarisation_μC_per_cm2": 5.7, "switching_barrier_upper_bound_meV_per_atom": 0.3, "polar_well_depth_upper_bound_meV_per_atom": 0.3, "ideal_switching_field_upper_bound_MV_per_cm": 1.0, "its_components_along_the_axes_μC_per_cm2": {"c": 5.7}, "quanta_between_branches_μC_per_cm2": {"c": 52.9}, "shifts_along_the_polarisation_Å": {"Mo": 0.02, "O1": 0.0, "O2": 0.0, "O3": 0.0}, "reference_band_gap_eV": 2.2, "reference_energy_above_the_crystal_meV_per_atom": 0.3, "reference_structure": {"space_group": "Pnna", "cell": {"a": 5.622, "b": 7.155, "c": 5.454}, "sites": [["Mo", "4d", 0.1664, 0.25, 0.25], ["O", "4c", 0.25, 0, 0.1801], ["O", "8e", 0.0252, 0.7111, 0.992]]}}, "ground_state": {"method": "r²SCAN", "program": "dft", "energy_above_hull_meV_per_atom": 0, "magnetic_order": "none"}, "notes_on_the_results": {"notes": ["So low a barrier is near the least that the calculation resolves, and heat or zero-point motion may leave the real crystal non-polar.", "The shifts of the crystal's sites run from the reference to the crystal, and are measured from the mean of the O atoms. The largest shift in any direction is 0.22 Å, of O.", "The path has a gap at every point that was calculated.", "Another reference, in space group Pnma, lies 4.6 meV per atom above the crystal. Its unrelaxed path's barrier is 4.6 meV per atom. It gives the same polarisation.", "Another reference, in space group C222_1, lies 4.7 meV per atom above the crystal. Its unrelaxed path's barrier is 17.2 meV per atom. It gives the same polarisation.", "Another reference, in space group Cmce, lies 27.4 meV per atom above the crystal. Its unrelaxed path's barrier is 27.4 meV per atom. It gives the same polarisation.", "Another reference, in space group Pnma, lies 106 meV per atom above the crystal. Its unrelaxed path's barrier is 106 meV per atom. It gives the same polarisation.", "The search went on to far references, which take a large shear, or a shift of over 1.2 Å for some atom or 0.56 Å as a root mean square. Their paths' values are printed only for comparison, since a real crystal may well not switch by so long a route.", "A far one, in space group Cmcm, lies 135 meV per atom above the crystal. Its unrelaxed path's barrier is 786 meV per atom, and it carries 100 μC/cm².", "The remaining notes are on the crystal's structure and ground state.", "The crystal's relaxation began in space group Pc with 16 atoms in the primitive cell, and ended within 0.03 Å of the higher symmetry of space group Pna2_1."]}, "run_times": {"this_property": ["r²SCAN relaxation, 8 runs (16 atoms): from 11 s (48 k-points, 2 steps) to 29 s (48 k-points, 14 steps) on 4 vCPUs (AMD EPYC), summing to 2.9 min.", "r²SCAN relaxation, 3 runs (16 atoms): from 6 s (96 k-points, 2 steps) to 10 s (96 k-points, 5 steps) on 16 vCPUs (AMD EPYC), summing to 23 s.", "r²SCAN single point, 6 runs: from 11 s (8 atoms, 384 k-points) to 23 s (16 atoms, 192 k-points) on 4 vCPUs (AMD EPYC), summing to 1.7 min.", "r²SCAN single point with band energies, 4 runs (16 atoms): from 9 s (36 k-points, bands at 72 k-points) to 12 s (120 k-points, bands at 138 k-points) on 16 vCPUs (AMD EPYC), summing to 44 s.", "r²SCAN single point with band energies, 9 runs: from 6 s (8 atoms, 96 k-points, bands at 34 k-points) to 23 s (16 atoms, 63 k-points, bands at 55 k-points) on 4 vCPUs (AMD EPYC), summing to 2.0 min.", "r²SCAN single point with Berry-phase polarisation, 32 runs (16 atoms): from 43 s to 1.9 min (both of those: 180 k-points) on 4 vCPUs (AMD EPYC), summing to 36 min.", "r²SCAN single point with Berry-phase polarisation, 9 runs (16 atoms): from 35 s (245 k-points) to 61 s (294 k-points) on 16 vCPUs (AMD EPYC), summing to 7.4 min.", "The learned potential PET-OMat, screening of polarisation-switching paths (16 atoms, 3 paths): 25 s on 4 vCPUs (AMD EPYC).", "Together these used 5.2 vCPU-hours."]}}